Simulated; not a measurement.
{"formula": "PuNH", "space_group": "F-43m", "property": "magnetic ground state among collinear orders", "method": {"name": "r²SCAN", "program": "dft", "known_error": "On compounds of Ce, Yb and the actinides in our tests, it told rightly whether a magnet has a net moment or is an antiferromagnet in 29 of 41, and gave moments to 30 of 43 that have no magnetic order."}, "notes": ["The moments are spins alone, and a site's is that within a sphere whose radius is about 0.4 of its atom's shortest bond.", "A partly filled 5f shell has several states in r²SCAN, and a calculation can end in one that is up to 0.1 eV per atom above the lowest, with another gap and another ranking of the magnetic orders. In our tests, r²SCAN's volumes for metals with moments on plutonium ran from 6% too small to 10% too large.", "The moments on plutonium are the spins alone, without the orbital moment, which opposes the spin and is usually as large or larger. The real moments on plutonium, and their order, may be quite different, and in many such metals they vanish.", "r²SCAN puts the filled 5f levels of plutonium too high and the empty ones too low, so the real gap may be much wider than r²SCAN's. Spin–orbit coupling, which is left out, splits the 5f bands of plutonium, and may change the band gap markedly."], "caution": "Some of these results are doubtful; see the notes after them.", "structure": {"cell": {"a": 5.327}, "sites": [["Pu", "4a", 0, 0, 0], ["N", "4c", 0.25, 0.25, 0.25], ["H", "4d", 0.75, 0.75, 0.75]], "relaxed_in": "r²SCAN", "starting_structure": "a calculated one from the Alexandria database"}, "values": {"magnetic_order": "ferromagnetic", "kind_of_order_is_decided_in_this_method": false, "net_moment_μB_per_formula_unit": 4.0, "magnetisation_T": 1.23, "site_moments_μB": {"Pu": 3.67, "N": [-0.14, -0.19]}, "list_of_orders_from_another_structure_or_filling": [{"order": "spins opposed in 1/3 of the Pu–Pu pairs at 3.74 Å and 1/3 at 5.29 Å", "energy_meV_per_magnetic_atom": -299}, {"order": "spins opposed in 2/3 of the Pu–Pu pairs at 3.74 Å and 1/3 at 5.29 Å", "energy_meV_per_magnetic_atom": -180}, {"order": "spins opposed in half of the Pu–Pu pairs at 3.74 Å and all at 5.29 Å", "energy_meV_per_magnetic_atom": -14.2}, {"order": "parallel spins", "energy_meV_per_magnetic_atom": 0}]}, "ground_state": {"method": "r²SCAN", "program": "dft", "energy_above_hull_meV_per_atom": 0}, "notes_on_the_results": {"notes": ["By their coarse meshes of k-points, the list's energies can be several meV off.", "The magnetic order is undecided, since an order that lay near or below parallel spins in rougher runs has no final run on this structure. The values are for the lowest that has one.", "This is the lowest state found from five collinear starts. The list's distances and energies, per Pu, are from rougher runs with fewer k-points, on the structure to which parallel spins first relaxed. With the two compared states relaxed and with the full k-points, the best other state lies 19.7 meV per Pu higher. The gap depends on the magnetic order: on the k-points of the final runs in r²SCAN, an order with opposed spins at +19.7 meV per Pu has a gap of about 0.7 eV, where the given order has none. The list leaves out further states, from +107 up.", "Parallel spins gain 332 meV per Pu by a distortion that changes the crystal's symmetry, to which an opposed order led. Much of that gain may come from another filling of the f orbitals, and not from the atoms' moves.", "A distortion to a lower symmetry shifts atoms by up to 0.01 Å, which is averaged out in the structure that is given.", "Another order, which lay 14.2 meV per Pu below parallel spins in the rougher runs, has no final run on this state's structure. So their lead may be smaller.", "The list is from before parallel spins gained 332 meV per Pu, so its differences hold much of that gain, and aren't couplings of the spins.", "Its bands and formation energy have no values with spin–orbit coupling, since the further runs for that didn't find the crystal's gap again, even without the coupling.", "The sizes of their spin moments in μB with the coupling, and in brackets without it, are: Pu 3.48 (3.70), N 0.14 (0.20), net 3.84 (4.00) per formula unit."]}}